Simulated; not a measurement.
{"material": "amorphous As₁₃Ge₁₀Te₇₇", "nominal_atomic_percent": {"As": 13.0, "Ge": 10.0, "Te": 77.0}, "how_its_cells_were_made": "A learned potential (a NEP) cooled 6 melts of about 100 atoms (starting temperature 1200 K) at 0.7 K/ps, under 0.3 GPa, and another, PET-MAD, annealed them. VASP, in r²SCAN+rVV10 without spin, then relaxed each glass's atoms and volume at 0 K. The melts were cooled under a load, which was chosen to bring six trial glasses near their measured densities. So fast a quench leaves more disorder than a real glass has, and the composition may really crystallise or unmix.", "cell": "Number 6 of 6. One cell's values scatter about the glass's.", "atoms_in_the_cell": {"As": 14, "Ge": 10, "Te": 79}, "structure": {"method": "A learned potential's quench, last relaxed in r²SCAN+rVV10 by our DFT code.", "cubic_cell_side_angstrom": 15.242, "positions_angstrom": {"As": [[3.78, 12.12, 3.65], [1.07, 12.94, 7.22], [4.11, 0.36, 12.13], [7.25, 4.78, 3.59], [9.17, 14.48, 7.72], [3.13, 11.64, 11.45], [7.54, 14.9, 9.65], [7.29, 6.59, 1.85], [8.38, 3.44, 1.83], [12.56, 2.63, 9.29], [6.97, 7.43, 9.12], [13.87, 6.04, 8.1], [3.78, 12.97, 15.18], [2.26, 3.43, 11.04]], "Ge": [[1.86, 4.91, 5.79], [11.36, 3.23, 14.21], [14.96, 9.9, 7.9], [13.14, 13.22, 8.34], [6.98, 13.04, 12.66], [10.2, 9.89, 12.38], [5.01, 13.57, 6.85], [4.63, 4.28, 11.06], [6.82, 9.33, 11.51], [3.4, 2.66, 3.06]], "Te": [[0.27, 5.21, 3.75], [5.54, 13.21, 9.41], [6.41, 3.29, 0.09], [12.48, 10.95, 13.44], [1.64, 9.68, 12.38], [2.83, 2.3, 13.38], [9.15, 1.74, 14.13], [2.22, 9.99, 3.31], [2.01, 13.64, 12.73], [6.24, 2.28, 11.6], [12.0, 13.75, 13.01], [9.82, 15.21, 1.06], [11.58, 9.18, 8.71], [6.42, 1.68, 8.45], [12.85, 11.6, 6.18], [1.16, 5.36, 0.06], [4.53, 4.6, 1.66], [8.24, 12.45, 4.43], [0.88, 2.68, 2.43], [5.29, 5.3, 8.68], [14.32, 11.62, 10.01], [2.9, 1.35, 9.42], [15.01, 7.92, 5.47], [12.74, 4.1, 1.05], [8.66, 11.23, 10.77], [15.08, 12.54, 4.86], [0.39, 4.1, 7.8], [13.53, 7.79, 13.66], [13.93, 0.68, 3.84], [2.69, 6.77, 9.15], [10.82, 13.28, 3.39], [0.01, 7.83, 9.61], [11.27, 10.58, 0.94], [13.78, 10.48, 2.25], [9.44, 9.56, 3.31], [0.14, 12.04, 0.09], [13.12, 1.94, 12.66], [5.4, 9.46, 9.2], [10.51, 5.71, 13.69], [6.62, 0.21, 6.01], [11.19, 7.79, 11.12], [10.49, 7.31, 6.96], [14.44, 0.17, 7.66], [7.81, 7.89, 6.66], [2.14, 14.29, 1.63], [2.29, 10.59, 7.47], [11.03, 14.02, 9.63], [12.61, 8.61, 4.31], [11.59, 15.18, 5.29], [9.42, 3.3, 6.68], [8.42, 12.23, 14.84], [4.49, 0.39, 2.56], [13.15, 14.31, 0.27], [12.2, 3.43, 6.79], [8.14, 1.1, 2.97], [10.09, 2.22, 10.12], [5.44, 11.29, 5.56], [8.18, 5.01, 12.38], [5.59, 12.02, 1.74], [8.99, 4.72, 9.71], [2.04, 9.93, 15.2], [11.97, 2.67, 3.24], [4.63, 6.27, 12.77], [6.52, 8.71, 3.23], [2.75, 14.64, 6.19], [14.97, 0.96, 14.45], [8.94, 11.94, 7.08], [14.82, 7.63, 0.81], [9.92, 7.1, 2.0], [0.73, 15.01, 10.07], [13.2, 4.93, 10.44], [1.83, 6.12, 12.79], [2.97, 7.25, 6.34], [3.71, 7.65, 3.17], [3.71, 3.09, 5.6], [9.8, 5.13, 4.4], [8.52, 9.46, 14.38], [5.48, 14.85, 14.38], [5.2, 11.0, 13.06]]}}, "density": {"method": "The volume that VASP's r²SCAN+rVV10 gave after the learned potential's quench.", "known_error": "It was about 4% under the measured density in 32 chalcogenide glasses and films.", "g_per_cm3": 5.56}, "thermal_conductivity": {"method": "Calculated by the harmonic theory of Allen and Feldman, in r²SCAN+rVV10 without spin, by our plane-wave PAW DFT code. That relaxed the cell's atoms again at its volume, to 0.003 eV/Å, and found its force constants by perturbation theory, at 300 eV and Γ. They were interpolated to 4×4×4 wavevectors. The long-ranged forces of the Born charges are left out in this cell, where the filled and empty levels at that k-point, which may be a defect's, lie within 0.5 eV, and the levels there are smeared by 0.05 eV. A mode's diffusivity sums its couplings to the others by the heat flux, and we gave that sum's delta function a Gaussian's standard deviation of 0.26 meV, which is four spacings of the lower half of the modes. The modes have Bose–Einstein statistics, and the structure is frozen at every temperature. Anharmonicity, the long free paths of sound waves, any electrons' heat and a film's interfaces are left out.", "known_error": "It usually reads low, and it failed its check on changes. For about 35 chalcogenide glasses and films at room temperature, it gave a median of about 0.75 of the measured value, and 0.6 to 1.15 for eight in ten. Most bulk selenides read about 0.7, as did Ge₂Sb₂Te₅, the best-measured film, while one laboratory's films and two Te-rich glasses mostly read high. It followed the changes among bulk Ge–Ga–Se glasses, but among like tellurides it did worse than assuming none. Other temperatures are unchecked, and many such glasses soften or crystallise below 600 K.", "cautions": ["Some of these results are doubtful; see the notes after them."], "at_300_k_w_per_m_k": 0.138, "along_x_y_and_z_at_300_k_w_per_m_k": [0.133, 0.151, 0.131], "by_temperature_w_per_m_k": {"100 K": 0.131, "150 K": 0.135, "200 K": 0.137, "250 K": 0.138, "300 K": 0.138, "400 K": 0.139, "500 K": 0.139, "600 K": 0.139}, "notes_on_the_results": {"cautions": ["In this cell, some interpolated modes away from Γ are imaginary, and are left out."]}}, "run_times": ["r²SCAN+rVV10 relaxation, perturbation theory and Allen–Feldman sums in our DFT code (103 atoms): 3,705 s on 16 vCPUs (AMD EPYC)."]}